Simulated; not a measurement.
{"formula": "KTlPu2Cl8", "space_group": "P2/m", "property": "effective masses", "method": {"name": "r²SCAN+rVV10 without spin–orbit coupling or phonons, as the bare bands' conductivity masses, averaged over each edge's carriers at 300 K", "program": "The DFT code and BoltzTraP2 26.3.1"}, "notes": ["A carrier's mass is the harmonic mean over directions.", "The distance to the next band is the least at one k-point, among the states within 0.1 eV of the edge.", "A density-of-states mass is that of one band with both spins which would hold as many carriers.", "The moments are held in their order, which a real crystal may have lost at 300 K. Another order, even of nearly the same energy, can halve or double a heavy mass.", "Values are capped at 50 mₑ. A heavier mass is only rough, and the interpolation's noise can make it far too light.", "In reality an actinide's 5f bands are much changed by spin–orbit coupling and by correlation, which are left out, so the figures for any edge that is made of them are only a rough guide.", "Coordinates of k are in the reciprocal axes of the conventional cell.", "The remaining notes are on the crystal's structure and ground state.", "A partly filled 5f shell has several states in r²SCAN, and a calculation can end in one that is up to 0.1 eV per atom above the lowest, with another gap and another ranking of the magnetic orders.", "r²SCAN+rVV10 can choose the wrong magnetic order, or give one to a crystal that really has none."], "caution": "Some of these results are doubtful; see the notes after them.", "structure": {"cell": {"a": 4.743, "b": 9.552, "c": 7.392, "beta": 90.94}, "sites": [["K", "1a", 0, 0, 0], ["Tl", "1b", 0, 0.5, 0], ["Pu", "2l", 0.5, 0.2489, 0.5], ["Cl", "2m", 0.4931, 0, 0.7193], ["Cl", "2n", 0.4923, 0.5, 0.715], ["Cl", "4o", 0.0021, 0.2477, 0.2814]], "relaxed_in": "r²SCAN+rVV10", "starting_structure": "a calculated one from the Alexandria database"}, "values": {"electron_mass_mₑ": 16, "electron_masses_by_direction_mₑ": {"along a": 9.6, "along b": 12, "along c": "over 50"}, "electron_density_of_states_mass_mₑ": 7.7, "effective_density_of_conduction_states_at_300_K_per_cm3": 5.3e+20, "conduction_bottom_at": "zone-boundary point k = (0.5, 0, −0.5)", "distance_to_the_next_conduction_band_of_its_spin_eV": 0.0, "distance_to_the_conduction_bottom_of_the_other_spin_eV": 1.63, "hole_mass_mₑ": 8.7, "hole_masses_by_direction_mₑ": {"along b": 5.0, "at 10° from a": 8.5, "at 10° from the normal to the ab plane": 38}, "hole_density_of_states_mass_mₑ": 5.2, "effective_density_of_valence_states_at_300_K_per_cm3": 2.9e+20, "valence_top_at": "zone-boundary point k = (0, 0, 0.5)", "distance_to_the_next_valence_band_of_its_spin_eV": 0.0, "distance_to_the_valence_top_of_the_other_spin_eV": 1.03}, "ground_state": {"method": "r²SCAN+rVV10", "program": "dft", "energy_above_hull_meV_per_atom": 50, "magnetic_order": "ferromagnetic", "kind_of_order_is_decided_in_this_method": false}, "notes_on_the_results": {"notes": ["Electrons, whose edge lies at the zone-boundary point k = (0.5, 0, −0.5): 9.57 mₑ along a, 12.1 along b and 210 along c, with a harmonic mean of 15.6. Their density-of-states mass, that of one band with both spins which would hold as many carriers as all their valleys do, is 7.68 mₑ. At the edge's own wavevector, the next band of its spin lies 0.08 eV higher. Among the states within 0.1 eV of the edge, that vertical distance falls to zero. The other spin's edge lies about 1.63 eV higher.", "The gap of these bands, 0.80 eV, is well under HSE06's, 3.00, so their edges may be other states than the real ones, or have other shapes.", "The remaining notes are on the crystal's structure and ground state.", "The crystal's relaxation moved far from the starting structure.", "The ground state's moments on plutonium are the spins alone, without the orbital moments that spin–orbit coupling brings. The real moments on plutonium, and their order, may be quite different, or they may vanish.", "r²SCAN puts the filled 5f levels of plutonium too high and the empty ones too low, so the real gap may be much wider than r²SCAN's, as it was by 1.5 to 2 eV in our tests of three dioxides. The ground state leaves out spin–orbit coupling, which may narrow or close its gap."], "on_the_method": {"known_error": "We have no test on magnets or on bands as narrow as its electrons' and holes', whose masses depend strongly on the functional, and whose real carriers often hop as small polarons."}}, "run_times": {"this_property": ["r²SCAN+rVV10 single point with band energies, 5 runs (12 atoms, 108 k-points, spin-polarised): from 2.1 min (bands at 52 k-points) to 4.7 min (bands at 320 k-points) on 16 vCPUs (Intel Xeon), summing to 16 min.", "BoltzTraP2, band interpolation and Boltzmann transport (12 atoms, 8 bands, 542 irreducible k-points): 4 s on 4 vCPUs (Intel Xeon).", "Together these used 4.3 vCPU-hours."]}}